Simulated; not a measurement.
{"step": "Ti(N(CH3)2)2(C2H5)Cl* → Ti(N(CH3)2)2(C2H4)Cl* + H*", "face": "Al₃Ti(110)", "about": "Part of a network of reactions for the thermal atomic layer deposition of Al3Ti on itself. The slab was cut from the crystal at rev-vdW-DF2's lattice (a = 3.833, c = 8.610 Å), and is 8.1 Å thick, with its lowest 57% of atoms held and Al outermost. In rev-vdW-DF2 it had the lowest surface energy of 23 endings of 9 low-index faces that aren't polar, each in its smallest cell, at chemical potentials midway between those of the film's equilibria with its two neighbouring solids. In rev-vdW-DF2's tests of this slab with Cl, CO and an adatom, a finer k-mesh than the energies' moved an energy of adsorption by up to 0.03 eV (1.9%), a wider cell (where the site was the same) by 0.007 eV (0.5%), and more held layers by 0.07 eV (4.5%), where the percentages are of those energies' mean size.", "method": "Plane-wave PAW DFT in our DFT code. rev-vdW-DF2 made the structures and vibrations, from starts that learned potentials proposed, and r²SCAN+rVV10, optB88-vdW and RPBE are single points on those structures. optB88-vdW is close kin to rev-vdW-DF2, so their agreement shows little, and RPBE has no dispersion, so it binds large fragments too weakly. A star marks what is adsorbed. Each fragment is alone in its cell on a clean face, where a film that grows is crowded and rough. Energies are electronic, with no zero-point energy unless they say so. The slab is Al88Ti24, with its lowest 64 atoms held, in a cell of 1.87 nm² by 27.5 Å, with a dipole correction. Its k-mesh is 2×2 shifted for structures and 2×2 shifted for energies, which are extrapolated from a Gaussian smearing of 0.2 eV. Each energy had a search for lower electronic states. rev-vdW-DF2's also tested for a magnet, and the other methods have spin only where it found one. Wavenumbers are with the slab held still, so by the reduced mass the stretch of a bond to one of its atoms is too low, by up to about half where that atom is much the lighter. Reactants and products are each at their lowest found, and apart, from runs that aren't among those timed here. Atoms count as bonded within 1.22 times the sum of their covalent radii plus 0.1 Å, and hollows of different stacking aren't told apart.", "search": "The learned potential PET-MAD began 18 scans and 40 guesses with the bonds half made, and refined the lowest, which it also tried at 24 other places. Another learned potential climbed from 32 copies of the lowest tops. DFT tried 2 of the lowest paths, and a lower one may exist. Moves between sites and conformers are taken to be faster than the step. One calculator jumped between all these structures, which is the likely cause of any warning on its trajectory's energy.", "known_errors": ["Against 15 barriers of small molecules on Ru, Rh, Ir and NiAl, derived from measurements (three are those of functionals that match molecular beams, one of them RPBE), the mean absolute error was 0.41 eV (46% of the mean size) in rev-vdW-DF2, 0.50 (55%) in r²SCAN+rVV10, 0.35 (39%) in optB88-vdW and 0.16 (18%) in RPBE. On average rev-vdW-DF2 put the 7 from the gas 0.56 eV (77%) too low, the 5 splittings on the surface 0.29 eV (31%) too low and the 3 recombinations 0.28 eV (22%) too high. In rev-vdW-DF2, 29 differences between them of over 0.2 eV (0.87 on average) were 58% off, and 86% had the right sign. So rev-vdW-DF2 missed our pass mark (0.2 eV and 25%, with differences under 50% off and 85% right in sign). RPBE met it. Trends between faces are barely tested. No measured case had a halogen, a precursor or a large ligand, or was on Mo or a silicide.", "In all 26 whole reactions that were checked against tabulated enthalpies (of metal halides, carbonyls and RuO₄), all four methods put the way from the gaseous precursor to the film too far uphill, by a mean 1.6 to 1.9 eV a molecule (47% to 57% of the mean size). Their spread doesn't show this error, and how it's shared among the steps is unknown.", "A random 162 steps were searched again on PET-MAD alone, about three times as hard and from another seed. In rev-vdW-DF2 its top was over 0.1 eV lower (about 14% of a typical barrier) in 24, and that much higher in 11. Only 10 of the lower ones were converged saddles that lead to the products, and those were at most 0.5 eV lower.", "As a test of the program alone, VASP made r²SCAN+rVV10 single points on the same structures for 1099 steps of smaller fragments without spin. Its barriers differed from our DFT code's by a mean 0.004 eV (0.6% of their mean size), and by at most 0.03."], "outcome": "The top is a saddle that was converged on DFT's forces, with a negative curvature along its mode. DFT relaxations from its two sides gave the structures before and after it. Those could stop at 0.05 eV/Å, so either may be a shelf and no true minimum.", "top_above_the_reactants_eV": {"rev-vdW-DF2": 0.53, "r²SCAN+rVV10": 0.57, "optB88-vdW": 0.52, "RPBE": 0.53, "range": "0.05 eV, 9% of their mean size (0.05 eV without RPBE)"}, "reaction_energy_eV": {"rev-vdW-DF2": 0.46, "r²SCAN+rVV10": 0.5, "optB88-vdW": 0.44, "RPBE": 0.53, "range": "0.09 eV, 19% of their mean size (0.06 eV without RPBE)", "signs": "agree"}, "rates": {"about": "By transition-state theory, at kT/h over the highest in free energy of the top and the two sides, with no tunnelling, diffusion or count of equivalent paths. Where two fragments meet, a constant is per site, and is to be multiplied by both coverages. The adsorbate's atoms vibrate harmonically on a rigid slab, with imaginary modes and those under 50 cm⁻¹ raised to that, which understates the entropy of what is loosely bound.", "°C": [200, 300, 400], "forward": {"rev-vdW-DF2_zero_point_change_to_the_top_eV": -0.12, "rev-vdW-DF2_prefactor_over_the_top_at_300_°C_per_s": "2.5e+12", "log10_rate_constant_per_s": {"rev-vdW-DF2": [8.0, 8.8, 9.4], "r²SCAN+rVV10": [7.6, 8.5, 9.1], "optB88-vdW": [8.2, 8.9, 9.5], "RPBE": [8.0, 8.8, 9.4], "range": [0.6, 0.4, 0.4], "range_without_RPBE": [0.6, 0.4, 0.4]}}, "backward": {"rev-vdW-DF2_zero_point_change_to_the_top_eV": 0.03, "rev-vdW-DF2_prefactor_over_the_top_at_300_°C_per_s": "5.6e+12", "log10_rate_constant_per_s": {"rev-vdW-DF2": [11.6, 11.8, 12.0], "r²SCAN+rVV10": [11.7, 11.9, 12.0], "optB88-vdW": [11.6, 11.9, 12.0], "RPBE": [12.5, 12.5, 12.6], "range": [0.9, 0.7, 0.6], "range_without_RPBE": [0.1, 0.1, 0.0]}}}, "in_rev-vdW-DF2": {"apart": {"Ti(N(CH3)2)2(C2H5)Cl*": "Ti to 4 Al and 1 Ti; C to 1 Al; N to 1 Al (×2); Cl to 1 Al", "Ti(N(CH3)2)2(C2H4)Cl*": "Ti to 4 Al and 1 Ti; C to 1 Al; N to 1 Al (×2); Cl to 1 Al", "H*": "H to 2 Al and 1 Ti"}, "along_the_path": {"before": {"eV_against_the_top_on_the_structures_mesh": -0.18, "parting_C5–H6_Å": 1.19, "bonded": "Ti to 4 Al and 1 Ti; N to 1 Al (×2); Cl to 1 Al"}, "top": {"eV_against_the_top_on_the_structures_mesh": 0.0, "parting_C5–H6_Å": 1.65, "bonded": "Ti to 4 Al and 1 Ti; H to 1 Al; N to 1 Al (×2); Cl to 1 Al"}, "after": {"eV_against_the_top_on_the_structures_mesh": -0.15, "parting_C5–H6_Å": 4.18, "bonded": "Ti to 4 Al and 1 Ti; H to 1 Al; N to 1 Al (×2); Cl to 1 Al"}}, "at_the_top": {"bonds_to_the_slab_Å": {"Ti1–Al(s)": [2.91, 2.95, 3.01, 3.1], "Ti1–Ti(s)": [3.0], "H6–Al(s)": [1.9], "N13–Al(s)": [1.97], "N22–Al(s)": [1.96], "Cl27–Al(s)": [2.41]}, "own_bonds_Å": {"Ti1–C2": 2.32, "Ti1–C5": 2.52, "C2–C5": 1.39, "Ti1–H6": 1.85, "Ti1–N13": 2.26, "C9–N13": 1.48, "N13–C14": 1.48, "Ti1–N22": 2.31, "C18–N22": 1.48, "N22–C23": 1.47, "Ti1–Cl27": 2.46}, "bader_charge_e": -1.5, "bader_charges_e": {"Ti1": 1.46, "C2": -0.19, "C5": -0.09, "C9": 0.29, "N13": -1.34, "C14": 0.29, "C18": 0.3, "N22": -1.34, "C23": 0.29, "Cl27": -0.77}, "work_function_eV": {"clean": 4.31, "with_it": 3.86}, "d_band_centre_of_the_bonded_atoms_when_clean_eV": 1.23, "largest_move_of_a_slab_atom_Å": 0.18, "wavenumbers_cm-1": "421i 58 72 80 123 148 156 159 172 185 198 206 221 224 232 246 252 270 277 288 315 328 362 387 401 415 453 462 494 498 499 716 795 822 888 891 1000 1011 1015 1065 1068 1086 1087 1094 1121 1124 1192 1195 1200 1237 1379 1382 1399 1403 1409 1413 1421 1426 1436 1437 1439 1447 1454 1457 1501 2818 2867 2880 2887 2905 2917 2927 2932 2984 2989 3024 3025 3050 3071 3129 3148", "structure_Å": "Ti1 0.00 0.00 1.73; C2 0.14 -0.50 3.99; H3 -0.83 -0.23 4.40; H4 0.98 0.10 4.32; C5 0.34 -1.78 3.47; H6 0.16 -1.84 1.83; H7 1.34 -2.21 3.41; H8 -0.44 -2.53 3.54; C9 -2.98 0.59 2.72; H10 -4.06 0.32 2.70; H11 -2.85 1.55 2.21; H12 -2.69 0.71 3.78; N13 -2.19 -0.47 2.07; C14 -2.63 -1.75 2.69; H15 -2.43 -1.75 3.77; H16 -3.71 -1.88 2.54; H17 -2.12 -2.61 2.22; C18 2.66 1.69 2.83; H19 3.76 1.78 2.80; H20 2.35 1.62 3.89; H21 2.23 2.61 2.42; N22 2.23 0.50 2.06; C23 3.05 -0.61 2.55; H24 2.83 -1.55 2.01; H25 4.14 -0.40 2.43; H26 2.90 -0.77 3.64; Cl27 -0.37 2.33 2.42; Ti(s) 0.03 0.13 -1.26; Al(s) -2.40 -0.62 0.12; Al(s) 2.40 0.88 0.14; Al(s) -0.17 -2.36 0.04; Al(s) 0.21 2.63 0.10"}}, "notes": ["Whatever has over nine atoms other than H is in a wider cell than the rest. Each energy is taken against its own cell's clean slab.", "Past the top further bonds part, to give TiH(N(CH3)2)2Cl* + C2H4*, so the path doesn't end at the equation's products, and any backward rate follows only from detailed balance."], "run_times": ["a search for a fragment's poses with the learned potential PET-MAD (139 atoms): 997 s on 16 vCPUs (AMD EPYC).", "a search for a step's saddles with the learned potential PET-MAD (139 atoms): 1,497 s on 16 vCPUs (Intel Xeon).", "rev-vdW-DF2 search for a saddle and its ends in our DFT code, with the learned potential PET-MAD choosing the steps (139 atoms): 1,323 s on 16 vCPUs (Intel Xeon).", "rev-vdW-DF2 relaxation of a slab in our DFT code (112 atoms): 39 s on 16 vCPUs (AMD EPYC).", "rev-vdW-DF2 single point on a slab in our DFT code, with a search for lower electronic states, 3 runs (112 to 139 atoms): 21 to 679 s each on 16 vCPUs (AMD EPYC, Intel Xeon).", "r²SCAN+rVV10 single point on a slab in our DFT code, with a search for lower electronic states, 2 runs (112 to 139 atoms): 120 to 121 s each on 16 vCPUs (AMD EPYC).", "optB88-vdW single point on a slab in our DFT code, with a search for lower electronic states, 2 runs (112 to 139 atoms): 41 to 56 s each on 16 vCPUs (AMD EPYC, Intel Xeon).", "RPBE single point on a slab in our DFT code, with a search for lower electronic states, 2 runs (112 to 139 atoms): 27 to 31 s each on 16 vCPUs (AMD EPYC).", "searches for saddles and their ends with a learned potential, and not DFT (139 atoms): 15 s on one shared H100.", "rev-vdW-DF2 force constants of an adsorbate by finite differences in our DFT code, 5 runs (139 atoms): 602 to 1,138 s each on 16 vCPUs (AMD EPYC, Intel Xeon)."]}